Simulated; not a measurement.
{"material": "amorphous Ti₀.₆Mg₀.₄O₁.₆ on 4H-SiC", "family": "amorphous insulators on GaN and silicon carbide", "design": {"channel": "4H-SiC", "host": "Ti", "guest": "Mg", "share": 0.4, "nitrogen": 0}, "what": "one cell of amorphous Ti₀.₆Mg₀.₄O₁.₆", "formula": "Mg17Ti26O69", "method": "Quenched from the melt with the learned potential PET-MAD, which also gave the vibrations, and relaxed with its cell in r²SCAN (our DFT code). The gap with vibrations is from one snapshot, so its difference from the gap at rest is noisy. A gap is at Γ. It passes over one filled level for every 20 anions, and up to as many empty ones that are spread over fewer than ten atoms. The optical permittivity is from r²SCAN in VASP.", "check_against_measurements": {"summary": "Barriers for holes were compared with 18 photoemission values from three groups, mostly of simple oxides on GaN. A change of insulator within one group's values was 0.63 eV off, against 1.03 eV for predicting no change, but among the metal oxides alone it was hardly better than predicting no change. Barriers for electrons failed the same check (1.6 eV off, no better than no change), and oxynitrides, the interface's own dipole and the other properties are unchecked.", "properties": {"barrier for holes": {"bar": "missed, with an error in a change of 0.63 eV, where 0.5 was allowed and predicting no change gives 1.03", "least_change_taken_as_resolved": "0.65 eV"}}, "failed": {"barrier for electrons": "an error in a change of 1.63 eV, against a bar of 0.50 and 1.60 for predicting no change"}}, "known_limit": "Against 12 measured cases on GaN and SiC, ten of this method's conduction edges were within about 0.8 eV, as often high as low. MgO's was about 3 eV too low, and that of an oxide of Al and Ti 1.5 eV too high. So a change in the barrier for electrons between insulators was no better than predicting none.", "caveats": ["By our own rule, a cell is partly crystallised if its cations' strongest Bragg peak is over half a perfect crystal's. Glassy ones have 0.15 to 0.4 of it, and some lie between.", "The hybrid's gaps of these glasses can miss those of real films by about 2 eV either way. Silica's is 9.9 eV against a measured 8.9 (Afanas'ev and Stesmans, 2000), and MgO's barriers on GaN are 2.3 eV for holes and 0.1 for electrons, against a measured 1.2 and 2.8 (Supardan and colleagues, 2019)."], "quench_ps": 15.0, "partly_crystallised": false, "density_g_cm3": 3.347, "optical_permittivity_zz": 3.988, "gap_ev": {"r2scan": 3.418, "hse06": 4.643, "dielectric_dependent_pbe0": 5.421, "dielectric_dependent_pbe0_with_vibrations": 5.111}, "cations": {"Mg": {"anions_around": 5.0, "median_bond_angstrom": 2.049}, "Ti": {"anions_around": 5.269, "median_bond_angstrom": 1.911}}, "largest_force_left_ev_angstrom": 0.032, "structure_from_learned_potential": {"lattice_angstrom": [[11.124, 0.0, 0.0], [0.0, 11.124, 0.0], [0.0, 0.0, 11.124]], "sites_fractional": [["O", 0.9858, 0.6153, 0.6888], ["Mg", 0.5488, 0.6489, 0.2592], ["Mg", 0.4589, 0.1158, 0.6299], ["Mg", 0.1554, 0.6722, 0.7171], ["Ti", 0.8358, 0.6435, 0.2764], ["O", 0.3791, 0.2929, 0.2425], ["O", 0.4938, 0.2247, 0.4703], ["O", 0.1151, 0.9425, 0.4901], ["Ti", 0.6245, 0.6269, 0.5183], ["O", 0.4009, 0.7591, 0.1342], ["O", 0.938, 0.8525, 0.7594], ["Ti", 0.3068, 0.596, 0.5002], ["Mg", 0.9702, 0.2263, 0.7347], ["O", 0.7337, 0.0741, 0.4579], ["O", 0.0891, 0.3664, 0.3336], ["O", 0.523, 0.0408, 0.3087], ["O", 0.1572, 0.2065, 0.0775], ["O", 0.7123, 0.9823, 0.7747], ["O", 0.2633, 0.2139, 0.8834], ["Mg", 0.0559, 0.9187, 0.8882], ["Ti", 0.1891, 0.9949, 0.3559], ["Ti", 0.055, 0.2466, 0.2061], ["Mg", 0.3524, 0.4527, 0.3011], ["Mg", 0.6324, 0.9329, 0.4246], ["O", 0.9116, 0.2307, 0.1419], ["O", 0.5714, 0.983, 0.5961], ["Ti", 0.5352, 0.3545, 0.1354], ["O", 0.2709, 0.1351, 0.4196], ["O", 0.0763, 0.0979, 0.279], ["Mg", 0.2408, 0.7439, 0.2272], ["O", 0.8963, 0.0003, 0.9657], ["Ti", 0.7352, 0.094, 0.6192], ["O", 0.6952, 0.6142, 0.3663], ["O", 0.7929, 0.3607, 0.4391], ["O", 0.7413, 0.7545, 0.7664], ["O", 0.578, 0.6101, 0.9136], ["Ti", 0.0553, 0.7757, 0.4332], ["O", 0.858, 0.7961, 0.248], ["Ti", 0.6305, 0.0843, 0.1621], ["O", 0.0901, 0.0628, 0.783], ["Ti", 0.1743, 0.3468, 0.9684], ["O", 0.6704, 0.4152, 0.0537], ["Ti", 0.4126, 0.1685, 0.3379], ["Ti", 0.6142, 0.8477, 0.6897], ["O", 0.3141, 0.5886, 0.6652], ["O", 0.451, 0.6362, 0.4339], ["O", 0.2284, 0.5808, 0.3138], ["O", 0.7636, 0.009, 0.1908], ["Ti", 0.2164, 0.1526, 0.7242], ["Ti", 0.8406, 0.155, 0.0056], ["O", 0.5802, 0.8251, 0.2847], ["O", 0.6998, 0.652, 0.1377], ["O", 0.6849, 0.7939, 0.5403], ["O", 0.1222, 0.957, 0.0532], ["O", 0.3512, 0.2541, 0.674], ["Ti", 0.7543, 0.4027, 0.5808], ["Ti", 0.3279, 0.8964, 0.8011], ["O", 0.512, 0.1572, 0.8033], ["O", 0.312, 0.4285, 0.4766], ["O", 0.1707, 0.7014, 0.5231], ["O", 0.9472, 0.7851, 0.0021], ["O", 0.5012, 0.8759, 0.8158], ["O", 0.0938, 0.598, 0.8874], ["O", 0.2933, 0.4462, 0.95], ["Ti", 0.4244, 0.2831, 0.8461], ["O", 0.0699, 0.3665, 0.8407], ["O", 0.5343, 0.6851, 0.6693], ["Mg", 0.7105, 0.839, 0.1545], ["Ti", 0.861, 0.7225, 0.6521], ["Ti", 0.7059, 0.559, 0.0009], ["O", 0.3182, 0.874, 0.3358], ["O", 0.5915, 0.4661, 0.5475], ["O", 0.3177, 0.0452, 0.193], ["O", 0.674, 0.1392, 0.0092], ["O", 0.8917, 0.0976, 0.6407], ["O", 0.4642, 0.2842, 0.0087], ["Mg", 0.5091, 0.7741, 0.9747], ["Ti", 0.082, 0.5177, 0.2501], ["Mg", 0.9778, 0.9072, 0.1534], ["Ti", 0.997, 0.6364, 0.0187], ["O", 0.1387, 0.6495, 0.114], ["O", 0.1012, 0.4132, 0.1136], ["O", 0.1826, 0.8275, 0.7911], ["Ti", 0.4417, 0.9001, 0.2221], ["O", 0.3319, 0.9827, 0.935], ["O", 0.6851, 0.2497, 0.6256], ["O", 0.5295, 0.9671, 0.0843], ["O", 0.8626, 0.5492, 0.9209], ["O", 0.3164, 0.0153, 0.6841], ["O", 0.889, 0.391, 0.6907], ["Mg", 0.6728, 0.2326, 0.4071], ["Mg", 0.0099, 0.9696, 0.6366], ["Mg", 0.4503, 0.3682, 0.5844], ["Ti", 0.4564, 0.5927, 0.7817], ["O", 0.6143, 0.2422, 0.2357], ["O", 0.0968, 0.8449, 0.284], ["O", 0.1163, 0.231, 0.6221], ["O", 0.8724, 0.2358, 0.8821], ["O", 0.4777, 0.4285, 0.7697], ["O", 0.9251, 0.5573, 0.1594], ["Mg", 0.5731, 0.028, 0.9058], ["Mg", 0.1855, 0.2929, 0.4764], ["O", 0.9874, 0.6235, 0.363], ["O", 0.7739, 0.5836, 0.5952], ["Mg", 0.2524, 0.6136, 0.98], ["Ti", 0.9628, 0.4877, 0.7985], ["Ti", 0.8072, 0.883, 0.8747], ["Ti", 0.2405, 0.0621, 0.0502], ["O", 0.9276, 0.8124, 0.5281], ["O", 0.4843, 0.4979, 0.1982], ["O", 0.3654, 0.6974, 0.8769], ["O", 0.6898, 0.8404, 0.9787]]}, "structure_after_r2scan": {"lattice_angstrom": [[11.299, -0.057, -0.021], [-0.057, 11.052, -0.028], [-0.021, -0.028, 10.973]], "sites_fractional": [["O", 0.9821, 0.6189, 0.687], ["Mg", 0.5552, 0.6448, 0.2626], ["Mg", 0.4558, 0.1107, 0.6253], ["Mg", 0.1522, 0.6717, 0.7128], ["Ti", 0.8399, 0.6406, 0.2797], ["O", 0.3806, 0.2915, 0.2402], ["O", 0.4957, 0.2234, 0.4696], ["O", 0.1167, 0.9438, 0.493], ["Ti", 0.6265, 0.6252, 0.5227], ["O", 0.396, 0.7605, 0.1324], ["O", 0.9345, 0.8557, 0.761], ["Ti", 0.3097, 0.5986, 0.497], ["Mg", 0.9737, 0.2265, 0.7336], ["O", 0.7313, 0.0761, 0.4594], ["O", 0.0951, 0.3653, 0.3328], ["O", 0.5222, 0.0391, 0.3102], ["O", 0.156, 0.2057, 0.0715], ["O", 0.7114, 0.9832, 0.779], ["O", 0.2622, 0.219, 0.8762], ["Mg", 0.0554, 0.9179, 0.8868], ["Ti", 0.1911, 0.9945, 0.3573], ["Ti", 0.0573, 0.2459, 0.2044], ["Mg", 0.3506, 0.4525, 0.295], ["Mg", 0.6345, 0.9316, 0.4247], ["O", 0.913, 0.2309, 0.1461], ["O", 0.5709, 0.9803, 0.5961], ["Ti", 0.5348, 0.354, 0.1319], ["O", 0.2737, 0.1355, 0.4221], ["O", 0.0819, 0.0955, 0.275], ["Mg", 0.2412, 0.7445, 0.2283], ["O", 0.8979, 0.0005, 0.9745], ["Ti", 0.7345, 0.095, 0.6222], ["O", 0.6996, 0.6157, 0.3694], ["O", 0.791, 0.3614, 0.4366], ["O", 0.7407, 0.7544, 0.7729], ["O", 0.573, 0.613, 0.9156], ["Ti", 0.0565, 0.776, 0.4355], ["O", 0.8626, 0.7945, 0.2501], ["Ti", 0.6271, 0.083, 0.1614], ["O", 0.0896, 0.0623, 0.7809], ["Ti", 0.1747, 0.3495, 0.9641], ["O", 0.6676, 0.4149, 0.0474], ["Ti", 0.4123, 0.1669, 0.3365], ["Ti", 0.6145, 0.849, 0.6943], ["O", 0.3142, 0.5937, 0.6651], ["O", 0.4548, 0.6367, 0.4354], ["O", 0.2307, 0.5817, 0.3143], ["O", 0.7541, 0.0076, 0.2001], ["Ti", 0.2154, 0.1498, 0.7187], ["Ti", 0.8413, 0.1563, 0.0076], ["O", 0.5798, 0.8224, 0.2831], ["O", 0.7051, 0.6481, 0.1385], ["O", 0.6925, 0.7945, 0.5465], ["O", 0.1249, 0.9503, 0.0532], ["O", 0.3499, 0.2513, 0.6666], ["Ti", 0.7551, 0.4017, 0.5813], ["Ti", 0.3267, 0.8933, 0.8016], ["O", 0.5098, 0.1572, 0.7983], ["O", 0.316, 0.4301, 0.4746], ["O", 0.1707, 0.7005, 0.523], ["O", 0.9455, 0.783, 0.0027], ["O", 0.5008, 0.8794, 0.8181], ["O", 0.0918, 0.5987, 0.8866], ["O", 0.2916, 0.4529, 0.9512], ["Ti", 0.4213, 0.282, 0.8402], ["O", 0.0695, 0.3687, 0.8368], ["O", 0.5356, 0.6857, 0.6711], ["Mg", 0.7148, 0.8352, 0.1606], ["Ti", 0.8571, 0.7268, 0.6532], ["Ti", 0.7037, 0.5603, 0.9966], ["O", 0.3192, 0.8744, 0.3392], ["O", 0.5938, 0.4635, 0.5462], ["O", 0.3183, 0.0441, 0.1953], ["O", 0.6769, 0.138, 0.0084], ["O", 0.8892, 0.0979, 0.6421], ["O", 0.4616, 0.2822, 0.0056], ["Mg", 0.5078, 0.7793, 0.9777], ["Ti", 0.0833, 0.5182, 0.2498], ["Mg", 0.9831, 0.9036, 0.154], ["Ti", 0.9948, 0.634, 0.0187], ["O", 0.136, 0.6501, 0.1159], ["O", 0.1013, 0.4126, 0.1113], ["O", 0.1814, 0.8256, 0.7938], ["Ti", 0.4408, 0.8987, 0.2235], ["O", 0.3281, 0.9864, 0.9336], ["O", 0.6863, 0.251, 0.6289], ["O", 0.5236, 0.9685, 0.0814], ["O", 0.8613, 0.548, 0.9196], ["O", 0.3152, 0.0105, 0.6818], ["O", 0.8909, 0.3886, 0.6872], ["Mg", 0.6704, 0.2331, 0.4064], ["Mg", 0.005, 0.9705, 0.6343], ["Mg", 0.4514, 0.3679, 0.5806], ["Ti", 0.4526, 0.5948, 0.7829], ["O", 0.6129, 0.2429, 0.2337], ["O", 0.0999, 0.8433, 0.2851], ["O", 0.1162, 0.2299, 0.6184], ["O", 0.8756, 0.2348, 0.8819], ["O", 0.4729, 0.4295, 0.7663], ["O", 0.9278, 0.5532, 0.1614], ["Mg", 0.5724, 0.0322, 0.904], ["Mg", 0.191, 0.295, 0.4765], ["O", 0.9899, 0.6218, 0.3654], ["O", 0.7711, 0.5827, 0.6028], ["Mg", 0.2488, 0.6208, 0.9785], ["Ti", 0.9614, 0.4889, 0.7954], ["Ti", 0.8064, 0.8833, 0.8808], ["Ti", 0.2385, 0.0603, 0.0527], ["O", 0.9289, 0.815, 0.5281], ["O", 0.4855, 0.4977, 0.197], ["O", 0.3648, 0.7039, 0.8771], ["O", 0.6895, 0.8417, 0.9845]]}, "run_times": ["r²SCAN and HSE06 on the channel's crystal in our DFT code (8 atoms): 8 s on 16 vCPUs (Intel Xeon).", "melt, quench and vibrations of the glass with PET-MAD, 6 runs (112 atoms): 1,407 to 3,600 s each on 4 vCPUs (AMD EPYC, Intel Xeon).", "r²SCAN relaxation of the glass in our DFT code, 6 runs (112 atoms): 219 to 742 s each on 16 vCPUs (AMD EPYC, Intel Xeon).", "levels of the glass in our DFT code, once with HSE06 and twice with dielectric-dependent PBE0, 6 runs (112 atoms): 302 to 437 s each on 16 vCPUs (AMD EPYC).", "melt and quench of the insulator on the channel with PET-MAD, 10 runs (284 atoms): 1,394 to 3,606 s each on 16 vCPUs (AMD EPYC).", "r²SCAN relaxation of the stack in our DFT code, 10 runs (380 atoms): 196 to 665 s each on 16 vCPUs (AMD EPYC, Intel Xeon)."]}